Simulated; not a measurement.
{"formula": "FeAs", "space_group": "Pnma", "property": "magnetic ground state among collinear orders", "method": {"name": "r²SCAN", "program": "dft", "known_error": "On metals of V to Ni other than oxides and halides in our tests, it told rightly whether a magnet has a net moment or is an antiferromagnet in 82 of 96, made strong magnets' net moments 14% too large on average, and gave moments to 13 of 22 that have no magnetic order."}, "notes": ["The moments are spins alone, and a site's is that within a sphere whose radius is about 0.4 of its atom's shortest bond.", "r²SCAN can give a metal moments that are too large, or that the real one lacks, and can choose the wrong order."], "caution": "Some of these results are doubtful; see the notes after them.", "structure": {"cell": {"a": 5.531, "b": 3.336, "c": 6.077}, "sites": [["Fe", "4c", 0.0041, 0.25, 0.2044], ["As", "4c", 0.2065, 0.25, 0.5745]], "relaxed_in": "r²SCAN", "starting_structure": "a measured one from the Crystallography Open Database"}, "values": {"magnetic_order": "antiferromagnetic", "kind_of_order_is_decided_in_this_method": true, "net_moment_μB_per_formula_unit": 0.0, "site_moments_μB": {"Fe": [2.03, -2.03]}, "list_of_orders": [{"order": "the ground state's order (spins opposed in all of the Fe–Fe pairs at 2.81 Å and all at 2.92 Å)", "energy_meV_per_magnetic_atom": -83}, {"order": "spins opposed in none of the Fe–Fe pairs at 2.81 Å and half at 2.92 Å", "energy_meV_per_magnetic_atom": -42}, {"order": "spins opposed in none of the Fe–Fe pairs at 2.81 Å and all at 2.92 Å", "energy_meV_per_magnetic_atom": -32}, {"order": "spins opposed in half of the Fe–Fe pairs at 2.81 Å and half at 2.92 Å", "energy_meV_per_magnetic_atom": -18.8}, {"order": "parallel spins", "energy_meV_per_magnetic_atom": 0}]}, "measured": ["The measured magnetic order is antiferromagnetic, a non-collinear spin-density wave, at 15 K, by polarised neutron diffraction, on a single crystal (Rodriguez et al., arXiv:1012.5311, 2010).", "The measured ordered moment of its Fe atoms is 0.5 μB, taking the order as a simple spiral, at 4 K, by neutron diffraction, on a powder (Rodriguez et al., arXiv:1012.5311, 2010).", "A real order can be non-collinear, or repeat over a longer distance than any of the few arrangements that are calculated.", "An ordered moment that is measured by neutrons includes the orbital part, and in an antiferromagnet is lowered by zero-point fluctuations of the spins, while a calculated one is the spin within a sphere."], "ground_state": {"method": "r²SCAN", "program": "dft", "energy_above_hull_meV_per_atom": 0}, "notes_on_the_results": {"notes": ["By their coarse meshes of k-points, the list's energies can be several meV off.", "Spins are opposed in all of the Fe–Fe pairs at 2.82 Å and in all at 2.99 Å. The spins form alternating (101) layers, 1.7 to 2.4 Å apart.", "This is the lowest state found from 19 collinear starts. The list's distances and energies, per Fe, are from rougher runs with fewer k-points, on the structure relaxed from parallel spins. With the two compared states relaxed and with the full k-points, this state lies 148 meV per Fe below parallel spins. The list leaves out further states, from +16.3 up."]}}